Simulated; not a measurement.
{"formula": "FeNi2Pt6", "space_group": "Fmmm", "property": "electric field gradients and quadrupole couplings", "method": {"name": "r²SCAN", "program": "our DFT code", "known_error": "These runs use our DFT code's usual PAW data, as the ground state did."}, "notes": ["The gradients are for atoms at rest. Vzz is the tensor's principal value of largest size. A coupling is the size of eQVzz/h, for the isotope's tabulated quadrupole moment Q (Stone, IAEA, INDC(NDS)-0833, 2021). A site's number counts its element's sites in the structure's order.", "Spin–orbit coupling is left out, which can move the gradients at and beside Pt. In our tests it moved some heavy elements' by next to nothing, and Bi's in Bi₂Se₃ by over half.", "The gradients are those of the magnetic state, whose order, uneven filling of the orbitals or slight distortion can give a site a gradient or an asymmetry that the structure's symmetry forbids. Where it makes a site's atoms differ, the largest is given. An NQR line leaves out the hyperfine field of that order, which would split it.", "The remaining notes are on the crystal's structure and ground state.", "r²SCAN can give a metal moments that are too large, or that the real one lacks, and can choose the wrong order."], "caution": "Some of these results are doubtful; see the notes after them.", "values": {"sites": {"Fe": {"Vzz_1e21_V_per_m2": -1.87, "asymmetry": 0.05}, "Ni": {"Vzz_1e21_V_per_m2": 3.43, "asymmetry": 0.07, "isotope": "61Ni", "quadrupole_coupling_size_MHz": 13.4, "highest_NQR_line_MHz": 6.72}, "Pt1": {"Vzz_1e21_V_per_m2": 4.04, "asymmetry": 0.28, "Vzz_axis": "along b"}, "Pt2": {"Vzz_1e21_V_per_m2": 3.7, "asymmetry": 0.23, "Vzz_axis": "along b"}}}, "structure": {"cell": {"a": 3.877, "b": 11.203, "c": 11.614}, "sites": [["Fe", "4a", 0, 0, 0], ["Ni", "8i", 0, 0, 0.3339], ["Pt", "8h", 0, 0.3435, 0], ["Pt", "16m", 0, 0.1567, 0.1668]], "relaxed_in": "r²SCAN", "starting_structure": "a guess, made by putting other elements into another crystal's structure, and relaxing or resizing it with learned potentials"}, "ground_state": {"method": "r²SCAN", "program": "our DFT code", "energy_above_hull_meV_per_atom": 0, "magnetic_order": "ferromagnetic"}, "notes_on_the_results": {"notes": ["At Pt1, a coarser mesh of k-points changes the gradient by 8%.", "At Pt2, a coarser mesh of k-points changes the gradient by 8%.", "By Löwdin's projections in our DFT code, Pt1's d orbitals hold 9.03 electrons, and dxy + dx²−y² − (dxz + dyz)/2 − dz² is −0.06, with z along the axis of Vzz; Pt2's d orbitals hold 9.02 electrons, and dxy + dx²−y² − (dxz + dyz)/2 − dz² is −0.05, with z along the axis of Vzz. These counts move charge from anions to cations, so they compare only between sites with like neighbours, and to about 0.03 electron. A positive imbalance makes Vzz more positive, but uneven p orbitals, which aren't counted, often outweigh it.", "The gradient at Pt1 and Pt2 is what is left of large parts that cancel.", "The gradient at Ni is less sure than the known error says. In our repeats of gradients over 0.3 × 10²¹ V/m² that passed our other checks, our DFT code's and VASP's sizes differed by over a quarter at 17 of 48 sites of Ni, against 4% of the sites of most other elements.", "At Fe and Ni, a coarser mesh of k-points may change the gradient by up to a quarter, or by 0.04 × 10²¹ V/m² where it is small.", "We haven't compared a gradient at Pt1 and Pt2 with measurement, so the known error doesn't cover it.", "The remaining notes are on the crystal's structure and ground state.", "Learned potentials relaxed some other structures of this formula and put them higher, and DFT didn't calculate them, so one may still be lower."]}, "run_times": {"this_property": ["Our DFT code, r²SCAN single point with electric field gradients, 3 runs (9 atoms, 3,000 k-points, spin-polarised): 99 s to 3.6 min each on 16 vCPUs (Intel Xeon), summing to 8.3 min.", "Our DFT code, r²SCAN search for the lowest filling of the orbitals with electric field gradients (9 atoms, 3,000 k-points, spin-polarised): 3.7 min on 16 vCPUs (Intel Xeon).", "Our DFT code, r²SCAN single point with electric field gradients on a coarser k-mesh as a check (9 atoms, 1,536 k-points, spin-polarised): 1.8 min on 16 vCPUs (Intel Xeon).", "Our DFT code, r²SCAN single point (9 atoms, 648 k-points, spin-polarised): 45 s on 16 vCPUs (AMD EPYC).", "Together these used 3.9 vCPU-hours."]}}